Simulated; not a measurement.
{"formula": "KRh2P2", "space_group": "I4/mmm", "property": "relaxed structure and formation energy", "method": {"name": "r²SCAN", "program": "dft", "known_error": "On compounds other than oxides and halides in our tests, it missed measured formation enthalpies by 0.06 eV per atom and volumes by 1.6% on average. Its competing phases and elements may have used any of our builds. Put on one zero, their energies agreed within 0.13 meV per atom in nine of ten, but about one magnetic run in fifty ended in another state."}, "notes": ["The hull is built from a list of measured and predicted phases of these elements, in the same method. Most of those were relaxed by a learned potential and then loosely by DFT, which in a few left the potential's cell as it was.", "In our tests the cohesive energies of 22 transition metals missed by 0.4 eV per atom on average, and a compound carries its elements' errors in proportion.", "The states at the Fermi level are averaged over about 0.1 eV.", "The formation energy is relative to bcc K, fcc Rh and black P (measured enthalpies usually start from red P or else from white P, which lies higher).", "Our list of phases has no other structure of this formula, so none was compared."], "structure": {"cell": {"a": 3.902, "c": 13.153}, "sites": [["K", "2a", 0, 0, 0], ["Rh", "4d", 0, 0.5, 0.25], ["P", "4e", 0, 0, 0.3463]], "relaxed_in": "r²SCAN", "before_relaxation": {"source": "a measured one from the Crystallography Open Database", "space_group": "I4/mmm", "cell": {"a": 3.884, "c": 12.986}, "sites": [["K", "2a", 0, 0, 0], ["Rh", "4d", 0, 0.5, 0.25], ["P", "4e", 0, 0, 0.36]]}}, "values": {"formation_energy_eV_per_atom": -0.853, "energy_above_hull_meV_per_atom": 0, "cohesive_energy_eV_per_atom": 4.55, "band_gap_eV": 0.0, "states_at_fermi_level_per_eV_per_atom": 0.27, "unenhanced_sommerfeld_coefficient_mJ_per_K2_per_mol_of_atoms": 0.64, "density_g_per_cm3": 5.09, "volume_Å3_per_atom": 20.03, "magnetic_order": "none", "dimensions_of_bonding": 3, "is_polar": false, "nearest_neighbours_Å": {"Rh–P": 2.33, "K–P": 3.42}, "neighbours": {"K": "8 P at 3.42 Å [KP₈ cube]", "Rh": "4 P at 2.33 Å and 4 Rh at 2.76 Å [RhP₄ tetrahedron, angles 107 to 114°]", "P": "4 Rh at 2.33 Å and 4 K at 3.42 Å"}, "shortest_distances_of_other_pairs_Å": {"K–Rh": 3.82, "K–K": 3.9}, "lowest_mixture_of_other_formulas": [{"formula": "KRhP", "space_group": "P4/nmm", "share_of_atoms": 0.6, "formation_energy_eV_per_atom": -0.728, "structure_is_from": "OQMD"}, {"formula": "RhP2", "space_group": "P2_1/c", "share_of_atoms": 0.2, "formation_energy_eV_per_atom": -0.741, "structure_is_from": "the Materials Project"}, {"formula": "Rh2P", "space_group": "Fm-3m", "share_of_atoms": 0.2, "formation_energy_eV_per_atom": -0.844, "structure_is_from": "the Materials Project"}], "energy_above_that_mixture_meV_per_atom": -99}, "measured": ["Measured at an unlisted temperature: a = 3.884 Å and c = 12.986 Å (Zeitschrift für Naturforschung B 36, 1668, 1981; COD 7222913). The relaxed volume is 2.2% larger. In the measured cell, the relaxed fractional coordinates put every atom within 0.18 Å of its measured place. One K atom's 8 nearest P in the measured crystal lie at a mean of 3.29 Å, and in the relaxed one the same atoms lie at a mean of 3.42 Å. One Rh atom's 4 nearest P in the measured crystal lie at a mean of 2.41 Å, and in the relaxed one the same atoms lie at a mean of 2.33 Å. Either the calculation or the measurement may be at fault, since published coordinates are often much less sure than the cell.", "Measured: volume 19.59 Å³/atom (diffraction)."], "notes_on_the_results": {"notes": ["DFT reaches this structure both by itself and after a learned potential has taken the relaxation's first steps. No distortion of lower symmetry was looked for, except any that an order of spins or orbitals brings, so the crystal may be unstable against one.", "Through its 4 P, Rh shares edges with 4 Rh, and corners with 4 Rh (Rh–P–Rh 114°). That count leaves out K.", "The relaxed crystal is itself among the listed phases, one from the Materials Project, and the Materials Project or the COD lists a sample in its space group.", "No lower state came from starting with parallel spins."]}, "run_times": {"relaxation_and_ground_state": ["r²SCAN single point, 6 runs (5 atoms): from 5 s (100 k-points, spin-polarised) to 9 s (400 k-points, spin-polarised, light settings) on 4 vCPUs (AMD EPYC), summing to 41 s.", "r²SCAN relaxation, 2 runs (5 atoms): 8 s (147 k-points, 6 steps) and 9 s (400 k-points, 5 steps) on 4 vCPUs (AMD EPYC).", "r²SCAN relaxation (5 atoms, 972 k-points, 4 steps): 7 s on 16 vCPUs (AMD EPYC).", "r²SCAN single point with band energies (5 atoms, 400 k-points, bands at 210 k-points): 11 s on 4 vCPUs (AMD EPYC).", "Together these used 6.5 vCPU-minutes."]}}